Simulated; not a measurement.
{"formula": "BaGe4O9", "space_group": "P321", "property": "point defect", "of": {"defect": "F on O's site", "site": ["O", "6g", 0.1115, 0.7868, 0.6916]}, "method": {"name": "r²SCAN supercell at one k-point, searched from several starting structures in PBEsol, corrected for its size, and set against HSE06's band edges, with the energies of the states that are stable or nearly so from a larger supercell of 168 atoms", "program": "VASP 6.6.1, with our DFT code for the band edges and the permittivity, and pydefect 0.10.1 for the correction", "known_error": "Twenty donors' levels were 0.15 eV from measured ones on average, but the seven deeper than 0.1 eV were 0.4 off and the worst 1.4; formation energies were 0.5 eV off for Schottky and Frenkel pairs, nearly all in halides, and a like calculation of neutral oxygen vacancies was 0.8 eV off; those tests had no larger supercell."}, "notes": ["Only the nearest neighbours are listed, so longer bonds may be left out. An element's sites are numbered in the order in which the structure lists them. HSE06 often makes so wide a gap too narrow, by a few tenths of an eV or, in the widest, by over 2 eV, so levels may lie further from one edge or both than is given, and one just inside the true gap may be missed. The edges' error also passes into the formation energies of charged states, and of those with a shallow or localised carrier.", "The remaining notes are on the crystal's structure and ground state.", "The gap in r²SCAN is typically 20 to 30% too narrow, by our tests."], "caution": "Some of these results are doubtful; see the notes after them.", "values": {"host_band_gap_eV": 5.2, "stable_charges": [1, -1], "transition_levels": [{"charges": "+1/-1", "above_valence_band_eV": 3.87, "below_conduction_band_eV": 1.33}], "formation_energy_with_fermi_level_at_valence_band_top_eV": {"+1": -2.21, "-1": 5.54}, "formation_energy_with_fermi_level_in_mid_gap_eV": 0.39, "growth_for_these_energies": {"favours_the_defect": "most", "chemical_potentials_from_elements_at_0_K_eV": {"F": -3.87, "O": -2.73}, "in_equilibrium_with": ["elemental Ge", "solid GeO₂ from the Materials Project", "solid BaF₂ from the Materials Project"]}}, "structure": {"cell": {"a": 11.649, "c": 4.755}, "sites": [["Ba", "3e", 0.332, 0, 0], ["Ge", "1a", 0, 0, 0], ["Ge", "2d", "1/3", "2/3", 0.1011], ["Ge", "3f", 0.821, 0, 0.5], ["Ge", "6g", 0.1498, 0.6625, 0.5916], ["O", "3f", 0.5179, 0, 0.5], ["O", "6g", 0.0636, 0.1518, 0.2352], ["O", "6g", 0.1115, 0.7868, 0.6916], ["O", "6g", 0.182, 0.5885, 0.8752], ["O", "6g", 0.2502, 0.5137, 0.3256]], "relaxed_in": "r²SCAN", "starting_structure": "a calculated one from the Materials Project"}, "ground_state": {"method": "r²SCAN", "program": "our DFT code", "energy_above_hull_meV_per_atom": 0, "magnetic_order": "none"}, "notes_on_the_results": {"notes": ["The perfect crystal gains by a distortion that a defect or a carrier set off in another calculation, so it is probably unstable at 0 K, and these numbers are for the undistorted form.", "Charges from +1 to −1 were calculated, in a supercell of 84 atoms whose images lie 9.5 Å apart. There, at one mean-value k-point, away from Γ, VASP relaxed 37 defect structures with PBEsol, and then, with r²SCAN, the best at each charge that the defect held. A relaxation stops, often at its first step in the second functional, once it is predicted to gain under 4 meV more in the first or 8 meV in the second, and that gain is counted. One that runs out of steps may have up to 50 meV left. The size correction (after Kumagai and Oba) uses a static permittivity of 9.8 to 12.0 by axis. Each of three sites of O had its own search through the charges. The numbers here are for the site O3, on which the defect costs least in r²SCAN, to within 0.05 eV, at a charge of −1. Of the five sites that O has, only three were calculated.", "Aligned by the mean electrostatic potential, HSE06's valence-band top lies 0.82 eV below r²SCAN's, and its conduction-band bottom 0.34 eV above r²SCAN's, whose gap is 4.04 eV with the supercell's settings. Unless it is said below, a deep level stays put while those edges move, so its depth changes by that edge's shift.", "With r²SCAN, VASP also relaxed the states that are stable or nearly so in a larger supercell, of 168 atoms whose images lie 12.6 Å apart, and corrected them likewise. That changed their energies by +0.06 eV at +1, +0.04 eV at 0, +0.04 eV at 0 with the electron trapped and +0.04 eV at −1. The results include those changes, while the structures, the relaxation that follows a capture and any other state's energy are the first cell's. Counting from the valence-band top, the first cell alone gave (+1/−1) at 3.88 eV.", "The level (+1/−1) takes more than one electron at once (negative U), and there the charge 0 lies 0.12 eV higher with its electron self-trapped (and its self-interaction taken out).", "At a charge of +1, it has 2 Ge at 2.01 Å, where O had 2 Ge at 1.78 Å, and lies 0.3 Å off the site. At a charge of −1, it has 1 Ge at 1.85 Å and 1 Ba at 2.63 Å, where O had 2 Ge at 1.78 Å (of which 1 Ge is now 2.87 Å away), and lies 1.4 Å off the site.", "The following capture's numbers are only for information, and aren't settled, since one of its two states is never stable. At a charge of 0 the defect can capture a hole from the valence-band top, which frees 3.99 eV. The atoms then move, by 6.6 amu^½ Å in mass-weighted distance, and give 2.40 eV to phonons, so the emission peaks at 1.60 eV. Of that relaxation, 0.41 eV is the correction for the cell's size, mostly for the ions' polarisation beyond it. The motion and its forces are only those within the cell. By the forces that set off that motion, the phonons' mean energy is 46 meV, and so the Huang–Rhys factor is 52. That makes the band 0.78 eV wide at half its height in the cold, and 0.93 eV at 300 K. The two states' parabolas cross 0.27 eV up, which is the classical barrier to capture without light. Any error in HSE06's gap passes into these energies. This capture is at the level (+1/0), 3.99 eV above the valence-band top and 1.20 eV below the conduction-band bottom. That isn't among the levels above, since the state at a charge of 0 misses being stable by 0.12 eV where it comes nearest. In that state the electron traps itself. 41% of its orbital is on one Ge, with 38% in all on three O and 9% on one F nearby. The Ge's 4 bonds to O, of 1.75 to 2.13 Å, lengthen by between 0.04 and 0.64 Å, and its bond to F, of 2.00 Å, lengthens by 0.51 Å. The Ge moves 0.32 Å relative to those neighbours. A bond breaks between one Ge and one O, which part from 2.13 to 2.77 Å. A bond breaks between one F and one Ge, which part from 2.00 to 2.51 Å.", "The levels on the other sites are only for information, and are from r²SCAN's energies in the first supercell, counted from HSE06's valence-band top. On O5 it costs 0.10 eV less in mid-gap, and has (+1/−1) at 4.04 eV. On O4 it costs 0.04 eV less in mid-gap, and has (+1/0) at 3.94 eV; (0/−1) unsettled at 4.16 eV.", "With the Fermi level at the valence-band top, the formation energy is 1.78 eV at a charge of 0. By these runs that charge is never stable.", "F₂ and O₂ are taken as no richer than at 1000 K and 1 bar, and all else is at 0 K. With the Fermi level less than 2.21 eV above the valence-band top its energy is below zero, so it would form until it had pushed the Fermi level back."]}, "run_times": {"this_property": ["Our DFT code, r²SCAN single point (42 atoms, 20 k-points): 28 s on 4 vCPUs (Intel Xeon 6975P-C).", "Our DFT code, HSE06 single point with band energies (42 atoms, 16 k-points, bands at 3 k-points): 3.6 min on 16 vCPUs (AMD EPYC).", "Our DFT code, r²SCAN single point with band energies (42 atoms, 45 k-points, bands at 4 k-points): 58 s on 4 vCPUs (Intel Xeon 6975P-C).", "Our DFT code, r²SCAN DFPT Γ-point phonons, permittivity and Born charges with their ground state (42 atoms, 20 k-points, further k-points of its own for the field's response): 2.7 min on 16 vCPUs (AMD EPYC).", "pydefect, finite-size charge corrections, 45 runs: 2 to 5 s each on 4 vCPUs, summing to 2.0 min.", "Its runs, timed or not, include those on the perfect crystal, and any on an element, but not those behind its hull of competing phases."]}}